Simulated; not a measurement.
{"formula": "SrB2S4", "space_group": "P2_1/c", "property": "dielectric response", "method": {"name": "r²SCAN perturbation theory, at 0 K", "program": "dft", "known_error": "In our tests against measurements, in r²SCAN, electronic permittivities of main-group and closed-shell compounds were typically 4% too high (65 crystals), and static ones under 20 were 4% off (85, mostly measured at room temperature)."}, "notes": ["The indices and the reflectance, at normal incidence, hold well below the gap and above the vibrations, and the polarisability is by Clausius and Mossotti's relation. A single permittivity is a mean over directions, and the single index and the reflectance follow from the mean electronic permittivity. The principal indices are listed lowest first, and the birefringence is their spread.", "Tensors have x along a and y in the plane of a and b, and a Born tensor is that of the atom at its site's listed position, with a row for each direction of the field. An element's sites are numbered in the structure's order.", "The listed frequencies are harmonic, at Γ and transverse, with each degenerate set given once. Stability away from Γ wasn't calculated.", "The remaining notes are on the crystal's structure and ground state.", "The gap in r²SCAN is typically 20 to 30% too narrow, by our tests."], "caution": "Some of these results are doubtful; see the notes after them.", "values": {"static_permittivity": 9.64, "electronic_permittivity": 4.84, "ionic_permittivity": 4.8, "refractive_index": 2.2, "principal_refractive_indices": [2.12, 2.222, 2.257], "birefringence": 0.137, "reflectance_below_the_gap": 0.141, "electronic_polarisability_Å3_per_formula_unit": 17.8, "static_permittivity_tensor": [[8.74, 0, -0.57], [0, 10.9, 0], [-0.57, 0, 9.3]], "electronic_permittivity_tensor": [[4.6, 0, -0.19], [0, 5.09, 0], [-0.19, 0, 4.83]], "born_charges_e": [{"site": "Sr", "mean": 2.69, "tensor": [[2.94, -0.28, 0.09], [-0.08, 2.64, 0.03], [0.16, 0.03, 2.49]]}, {"site": "B1", "mean": 1.58, "tensor": [[1.13, -0.21, -0.12], [0.03, 1.76, 0.14], [-0.05, 0.21, 1.84]]}, {"site": "B2", "mean": 1.65, "tensor": [[1.27, -0.12, -0.33], [-0.11, 2.29, 0.47], [-0.43, 0.14, 1.4]]}, {"site": "S1", "mean": -1.44, "tensor": [[-1.34, -0.06, 0.24], [0.02, -1.09, 0], [0.29, 0.02, -1.9]]}, {"site": "S2", "mean": -1.66, "tensor": [[-1.69, -0.3, -0.23], [-0.35, -1.92, 0.37], [-0.17, 0.2, -1.36]]}, {"site": "S3", "mean": -1.45, "tensor": [[-1.07, 0.21, 0.21], [0.23, -1.89, -0.32], [0.19, -0.16, -1.39]]}, {"site": "S4", "mean": -1.37, "tensor": [[-1.23, -0.13, 0.15], [-0.09, -1.79, -0.21], [0.01, -0.27, -1.08]]}], "infrared_active_frequencies_cm-1": [56, 77, 88, 98, 110, 115, 122, 134, 145, 175, 195, 199, 211, 226, 242, 243, 254, 266, 289, 298, 302, 321, 356, 394, 410, 429, 431, 585, 602, 611, 617, 634, 639, 658, 660, 698, 745, 757, 777], "permittivity_that_each_adds": [0.63, 0.0, 0.53, 0.98, 0.22, 0.6, 0.19, 0.05, 0.69, 0.01, 0.0, 0.04, 0.0, 0.03, 0.01, 0.01, 0.01, 0.02, 0.01, 0.01, 0.01, 0.0, 0.02, 0.0, 0.02, 0.0, 0.0, 0.25, 0.18, 0.04, 0.01, 0.01, 0.03, 0.05, 0.02, 0.0, 0.02, 0.03, 0.05], "other_optical_frequencies_cm-1": [48, 62, 72, 85, 91, 103, 125, 129, 140, 149, 162, 166, 191, 198, 232, 239, 240, 255, 258, 280, 291, 312, 313, 318, 339, 383, 397, 410, 431, 433, 514, 516, 610, 627, 650, 666, 676, 677, 708, 746, 759, 775], "highest_polar_longitudinal_frequency_cm-1": 791}, "structure": {"cell": {"a": 6.512, "b": 14.204, "c": 6.12, "beta": 109.98}, "sites": [["Sr", "4e", 0.1889, 0.1032, 0.3043], ["B", "4e", 0.2709, 0.7278, 0.8202], ["B", "4e", 0.4657, 0.5839, 0.5689], ["S", "4e", 0.0857, 0.7389, 0.0062], ["S", "4e", 0.2673, 0.0075, 0.8563], ["S", "4e", 0.3708, 0.5998, 0.8301], ["S", "4e", 0.4724, 0.1957, 0.0609]], "relaxed_in": "r²SCAN", "starting_structure": "a measured one from the Crystallography Open Database"}, "ground_state": {"method": "r²SCAN", "program": "dft", "energy_above_hull_meV_per_atom": 0, "magnetic_order": "none"}, "notes_on_the_results": {"notes": ["The k-mesh may be coarse for the vibrations. It wasn't refined further, since a small error in their forces would change the static permittivity by under 4%.", "Of the 4.80 that the ions add to the mean permittivity, 0.98 comes from the vibration at 98 cm⁻¹ (kinetic energy 68% Sr and 27% S), 0.69 from that at 145 cm⁻¹ (54% S and 38% Sr) and 0.63 from that at 56 cm⁻¹ (52% Sr and 43% S). The polar vibrations' mean frequency, weighted by what each adds and taken over inverse squares, is 99 cm⁻¹.", "The lowest optical vibration's kinetic energy is 48% S and 45% Sr, and the highest one's 87% B and 13% S.", "The structure's symmetry forbids piezoelectricity."]}, "run_times": {"this_property": ["r²SCAN DFPT Γ-point phonons, permittivity and Born charges with their ground state (28 atoms, 20 k-points, 80-point k-mesh for the density and further k-points of its own for the field's response): 2.5 min on 16 vCPUs (AMD EPYC)."]}}